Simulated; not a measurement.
{"formula": "KAgBeBr4", "space_group": "P2_1/m", "property": "refractive index and optical absorption", "method": {"name": "r²SCAN+rVV10 by independent particles, moved to HSE06's gap, without excitons, local fields, phonons or spin–orbit coupling", "program": "dft", "known_error": "In our tests on 54 crystals with direct gaps over 1.2 eV, it missed the refractive index measured below the gap by 3% on average, while Abbe numbers were about a quarter too high, and absorption near the edge was often only half the measured."}, "notes": ["The onsets rest on HSE06's gap, which is too narrow in such halides, and leave out excitons, which lower a real edge and so take back part of that error. In our tests on five, that gap lay from 1.5 eV under the measured edge of absorption to 0.3 above it.", "The remaining notes are on the crystal's structure and ground state.", "r²SCAN+rVV10 puts Cu's and Ag's filled d levels too high, so such a compound's gap is typically 1 to 2 eV too narrow, and can close."], "values": {"refractive_index_at_long_wavelengths": 1.84, "electronic_permittivity": 3.39, "refractive_index_at_589_nm": 1.88, "refractive_index_at_589_nm_by_polarisation": {"along b": 1.86, "at 45° from c": 1.87, "at 28° from a": 1.9}, "birefringence_at_long_wavelengths": 0.038, "birefringence_at_589_nm": 0.04, "abbe_number": 35, "onset_of_direct_absorption_at_1_per_μm_eV": 4.84, "onset_above_band_gap_eV": 0.42, "onset_of_direct_absorption_at_10_per_μm_eV": 5.55, "direct_absorption_at_589_nm_per_μm": 0, "efficiency_of_an_ideal_solar_cell_0.5_μm_thick_by_direct_absorption_percent": 0.0}, "structure": {"cell": {"a": 6.481, "b": 7.138, "c": 8.536, "beta": 107.21}, "sites": [["K", "2e", 0.2444, 0.25, 0.4327], ["Ag", "2e", 0.2807, 0.25, 0.9507], ["Be", "2e", 0.7078, 0.25, 0.8139], ["Br", "2e", 0.8824, 0.25, 0.6307], ["Br", "2e", 0.9289, 0.25, 0.0608], ["Br", "4f", 0.4893, 0.0069, 0.7751]], "relaxed_in": "r²SCAN+rVV10", "starting_structure": "a calculated one from the Alexandria database"}, "ground_state": {"method": "r²SCAN+rVV10", "program": "dft", "energy_above_hull_meV_per_atom": 21, "magnetic_order": "none"}, "notes_on_the_results": {"notes": ["Every transition is moved up by 0.79 eV, which makes the least direct gap 4.47 eV, as in HSE06. The band gap in HSE06 is 4.41 eV, and without phonons nothing is absorbed between the two.", "The transition across r²SCAN+rVV10's least direct gap, at Γ, is forbidden or nearly so: its Kane energy 2|p|²/m is under 0.01 eV. The first transition at that point whose mean Kane energy is 1 eV or more lies 0.26 eV higher.", "Direct absorption that is under 1 per μm, but can still matter in a thick piece, begins at the least direct gap of 4.47 eV.", "Some polarisation reaches 1 per μm at 4.73 eV, and at 5.27 eV all of them do, a spread of 0.54 eV. The first polarisation lies along b and the last nearly perpendicular to the ab plane, 90° apart.", "Up to 11 eV, the mean ε₂, smoothed by 0.1 eV, has a peak of 5.8 at 8.8 eV."]}, "run_times": {"this_property": ["HSE06 single point with band energies (14 atoms, 18 k-points, bands at 7 k-points): 20 s on 16 vCPUs (Intel Xeon).", "r²SCAN+rVV10 single point with independent-particle optics (14 atoms, 48 k-points, 24-point k-mesh for the optics, 126 bands, k·p interpolation between the k-points): 2.2 min on 4 vCPUs (Intel Xeon).", "r²SCAN+rVV10 single point with independent-particle optics (14 atoms, 48 k-points, 1 k-point for the optics, 34 empty bands): 29 s on 4 vCPUs (Intel Xeon).", "Together these used 16 vCPU-minutes."]}}